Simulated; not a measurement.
{"property": "migration barrier of a dopant or an impurity", "host": "Ni", "host_structure": "fcc", "guest": "Co", "defect": "Co on a site of Ni, paired with a vacancy of Ni", "definition": "The highest point of the lowest path that was found on which the guest can travel without end in at least one direction, counted from the defect's lowest form (a form is a relaxed local minimum). As for diffusion in equilibrium, the path needn't pass through that form, though a guest that starts there has to get out of it first. Only paths on which the vacancy stays within 3.5 Å of the guest's site count, so the path has any way that the vacancy needs round the guest as well as their exchange. It leaves out the energy to form the vacancy.", "method": "Plane-wave PAW DFT in our DFT code, on the host's r²SCAN lattice, with the supercell fixed and all atoms free. Forms were relaxed from many starts and joined by climbing-image elastic bands, in r²SCAN at 420 eV, in 108 sites with 2×2×2 k-points. In all it took 13 relaxations and 9 bands in r²SCAN. r²SCAN's barrier is from single points on the deciding structures, at 520 eV with 5×5×5 k-points. The moments were free, from one start in which none was reversed. There is no zero-point, thermal, spin–orbit or added dispersion term.", "known_errors": "r²SCAN missed 10 measured activation energies of solutes in Cu and Al by 0.23 eV on average (at worst 0.56 too low). No other host was checked. The search can miss a lower form or path. A second one, with other random starts and twice the effort, moved 3 of 97 barriers by over 0.1 eV. VASP, on the same structures, came within 0.02 eV of 18 r²SCAN barriers of closed-shell defects in hosts with a gap, on average, and 0.11 at worst.", "migration_barrier_eV": {"r2SCAN": 1.24}, "r2SCAN_barrier_is_for_travel": "in all three dimensions", "highest_hop_in_which_the_guest_moves": {"top_over_the_lowest_form_eV": {"r2SCAN": 1.15}, "top_over_its_own_lower_end_in_r2SCAN_as_relaxed_eV": 1.09}, "diffusion_by_thermal_vacancies": {"about": "The activation energy is the formation energy, less the binding (positive if they attract), plus the migration barrier, all in r²SCAN.", "r2SCAN_vacancy_formation_eV": 1.52, "r2SCAN_binding_of_the_lowest_pair_eV": 0.01, "r2SCAN_activation_energy_eV": 2.75}, "directions": {"about": "These are r²SCAN's as relaxed, and those by extent count from form A. Directions and planes are in the conventional cell, and stand for their equivalents, which together may span more dimensions than one path does. All but the lowest had a lighter search, and so are upper bounds.", "r2SCAN_barriers_by_extent_of_travel_eV": {"in all three dimensions": 1.17}}, "path": {"about": "Structures and energies here are r²SCAN's as relaxed, before the final single points, and energies count from form A. A letter stands for all of a form's copies by symmetry, and a hop may be taken either way. Up to five of the lowest forms are listed, with those on the path. Other atoms than those named may lie well off their sites.", "forms": {"A": {"r2SCAN_energy_eV": 0.0, "is": "Co on a site of Ni, with a site of Ni empty 3.5 Å from its own. Nearest to the guest are 12 Ni at 2.44 to 2.47 Å."}, "B": {"r2SCAN_energy_eV": 0.01, "is": "Co on a site of Ni, with a site of Ni empty 2.5 Å from its own. Nearest to the guest are 11 Ni at 2.41 to 2.50 Å."}}, "hops": [{"hop": 1, "between": ["B", "B"], "largest_moves": "Ni by 2.4 Å", "r2SCAN_energies_along_it_eV": [0.01, 0.28, 0.98, 1.17, 0.96, 0.27, 0.01], "is_the_highest": true}, {"hop": 2, "between": ["B", "B"], "largest_moves": "Co by 2.4 Å", "r2SCAN_energies_along_it_eV": [0.01, 0.26, 0.87, 1.1, 0.83, 0.25, 0.01]}], "a_sequence_of_hops_that_repeats": [1, 2], "at_the_highest_saddle": "Nearest to the guest are 11 Ni at 2.25 to 2.54 Å.", "r2SCAN_top_of_the_lowest_path_found_that_passes_through_A_as_relaxed_eV": 1.18}, "r2SCAN_as_relaxed_by_sites_in_the_supercell_eV": {"108": 1.17}, "structures": {"about": "The cells are the host's r²SCAN ones. The atoms are those within 4.5 Å of the guest, in Å from it, as r²SCAN relaxed them. The saddle needn't lie beside the lowest form.", "space_group": "Fm-3m (225)", "conventional_cell_ang": [[3.478, 0.0, 0.0], [0.0, 3.478, 0.0], [0.0, 0.0, 3.478]], "supercell_ang": [[0.0, -10.433, 0.0], [-10.433, 0.0, 0.0], [0.0, 0.0, -10.433]], "lowest_form": ["Co 0.00 0.00 0.00", "Ni -1.74 0.00 1.71", "Ni -1.74 -1.71 0.00", "Ni -1.74 1.71 0.00", "Ni -1.74 0.00 -1.71", "Ni 0.02 -1.73 1.73", "Ni 0.02 1.73 1.73", "Ni 0.01 -1.73 -1.73", "Ni 0.01 1.73 -1.73", "Ni 1.76 0.00 1.73", "Ni 1.76 1.73 0.00", "Ni 1.76 0.00 -1.73", "Ni 1.76 -1.73 0.00", "Ni 0.02 0.00 3.48", "Ni 0.02 -3.48 0.00", "Ni 0.02 0.00 -3.48", "Ni 0.02 3.48 0.00", "Ni 3.52 0.00 0.00", "Ni -3.46 1.72 1.71", "Ni -3.46 -1.71 1.71", "Ni -3.46 -1.72 -1.71", "Ni -3.46 1.71 -1.72", "Ni -1.72 -3.47 1.73", "Ni -1.72 -1.73 3.47", "Ni -1.72 1.73 3.47", "Ni -1.72 -3.47 -1.74", "Ni -1.72 3.47 1.73", "Ni -1.72 -1.73 -3.47", "Ni -1.72 1.73 -3.47", "Ni -1.72 3.47 -1.73", "Ni 1.76 1.74 3.47", "Ni 1.76 -3.47 1.74", "Ni 1.76 -1.74 3.47", "Ni 1.76 3.47 1.74", "Ni 1.76 -3.47 -1.74", "Ni 1.76 -1.74 -3.48", "Ni 1.76 1.74 -3.47", "Ni 1.76 3.47 -1.74", "Ni 3.50 1.73 1.73", "Ni 3.50 -1.73 1.73", "Ni 3.50 -1.73 -1.74", "Ni 3.50 1.74 -1.74"], "highest_saddle": ["Co 0.00 0.00 0.00", "Ni -1.87 0.88 -0.88", "Ni 1.62 0.02 1.74", "Ni 1.62 -1.74 -0.02", "Ni 1.62 1.78 -0.01", "Ni 1.62 0.01 -1.78", "Ni -0.14 -1.70 1.70", "Ni -0.15 1.76 1.68", "Ni -0.15 -1.68 -1.76", "Ni -1.88 0.07 1.62", "Ni -1.88 -1.62 -0.07", "Ni -0.01 1.79 -1.79", "Ni 3.34 0.02 -0.02", "Ni -0.16 0.03 3.44", "Ni -0.16 -3.44 -0.03", "Ni -0.15 3.48 -0.03", "Ni -0.15 0.03 -3.48", "Ni -3.76 0.00 0.00", "Ni 3.33 -1.73 1.73", "Ni 3.33 1.77 1.73", "Ni 3.33 -1.73 -1.77", "Ni 3.33 1.77 -1.77", "Ni 1.59 -1.71 3.46", "Ni 1.59 -3.46 1.71", "Ni 1.58 1.76 3.45", "Ni 1.58 -3.45 -1.76", "Ni 1.59 3.50 1.71", "Ni 1.59 -1.71 -3.50", "Ni -1.88 3.41 -1.72", "Ni -1.88 1.72 -3.41", "Ni 1.62 3.53 -1.76", "Ni 1.62 1.76 -3.53", "Ni -1.88 -1.70 3.44", "Ni -1.88 -3.44 1.70", "Ni -1.88 1.76 3.43", "Ni -1.88 -3.43 -1.76", "Ni -1.88 3.47 1.69", "Ni -1.88 -1.69 -3.47", "Ni -3.62 -1.71 1.71", "Ni -3.61 1.76 1.69", "Ni -3.61 -1.69 -1.76"]}, "warnings_in_any_run_including_those_set_aside": {"cutoff_below_recommended": "The cutoff of 420 eV is below the recommended 500 eV.", "neb_electronic_states": "The barrier may be based on energies from two different electronic states."}, "run_times": ["a stretch of the search, which is many r²SCAN relaxations and elastic bands, in our DFT code, 2 runs (107 atoms): 2,220 to 6,775 s each on 32 vCPUs (AMD EPYC).", "r²SCAN single point, at the higher cutoff and on the finer mesh, in our DFT code, 5 runs (107 atoms): 185 to 212 s each on 16 vCPUs (AMD EPYC).", "r²SCAN single point, at the higher cutoff and on the finer mesh, in our DFT code, 10 runs (107 atoms): 854 to 3,158 s each on 32 vCPUs (AMD EPYC, Intel Xeon).", "r²SCAN relaxation and single point of a cell without the pair, in our DFT code, 3 runs (107 to 108 atoms): 285 to 513 s each on 16 vCPUs (AMD EPYC).", "r²SCAN relaxation and single point of a cell without the pair, in our DFT code, 6 runs (107 to 108 atoms): 862 to 1,675 s each on 32 vCPUs (AMD EPYC, Intel Xeon)."]}